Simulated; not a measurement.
{"formula": "LaMg2Ni", "space_group": "Cmcm", "property": "surface energy and work function", "of": {"face": "(1 0 0)", "termination": "LaMg2Ni, with LaMg2Ni at 2.16 Å beneath it as cut"}, "method": {"name": "r²SCAN on a slab", "program": "dft", "known_error": "In our r²SCAN tests, work functions were 0.2 eV too low on average and up to 0.7 (37 faces of 16 crystals), and five elements' mean surface energies within 21% of measurement; compounds' are untested."}, "notes": ["The slab has no spin, so any moment that Ni would take up at the face is left out.", "The surface stress is rough: in our test on one face of a metal, it went from 0.8 to 1.9 N/m with the mesh and the thickness.", "The cut breaks 19.3 La–Mg (3.44 to 3.46 Å), 9.7 Mg–Ni (2.76 Å), 4.8 La–Ni (3.14 Å) and 4.8 Mg–Mg (2.99 Å) bonds per nm², for the two new faces together.", "The slab is bare and stoichiometric. A learned potential (PET-OMat) chose its cut and starting positions, from which r²SCAN relaxed it. A reconstruction may have been missed, and no other thickness was tried."], "structure": {"cell": {"a": 4.308, "b": 10.076, "c": 8.223}, "sites": [["La", "4c", 0, 0.0549, 0.25], ["Mg", "8f", 0, 0.3425, 0.0546], ["Ni", "4c", 0, 0.7818, 0.25]], "relaxed_in": "r²SCAN", "starting_structure": "a measured one from the Crystallography Open Database", "slab": {"atoms": 40, "thickness_A": 10.8, "surface_cell": {"a": 8.22, "b": 10.08, "gamma": 90.0}}}, "values": {"surface_energy_J_per_m2": 0.98, "work_function_eV": 3.15, "tensile_surface_stress_averaged_over_directions_N_per_m": 0.7, "outer_atoms_move_out_from_slab_middle_A": {"Ni": -0.35, "La": -0.09, "Mg": 0.03}}, "ground_state": {"method": "r²SCAN", "program": "dft", "energy_above_hull_meV_per_atom": 0, "magnetic_order": "none"}, "run_times": {"this_property": ["The learned potential PET-OMat, first guess at the structure, which DFT may not use (8 atoms): 8 s on 4 vCPUs (AMD EPYC).", "The learned potential PET-OMat, screening and relaxations of candidate slabs, 3 runs (at most 112 atoms): from 20 s (1 face) to 3.4 min (13 faces) on 16 vCPUs, summing to 4.2 min.", "r²SCAN relaxation in a fixed cell, 3 runs (cell with vacuum): from 25 s (16 atoms, 81 k-points, 4 steps) to 60 s (40 atoms, 20 k-points, 5 steps) on 16 vCPUs (AMD EPYC), summing to 2.1 min.", "r²SCAN single point, 6 runs: from 14 s (8 atoms, 1,183 k-points) to 71 s (8 atoms, 1,302 k-points) on 16 vCPUs (AMD EPYC), summing to 3.8 min.", "Together these used 2.7 vCPU-hours.", "These runs were for 3 cuts of its faces together."]}}